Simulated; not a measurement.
{"formula": "AgBiW2O8", "space_group": "I-4", "property": "second-order optical susceptibility", "method": {"name": "r²SCAN perturbation theory to third order, for the electrons at low frequency with the ions held", "program": "The DFT code, with our own scripts for the figures over directions", "known_error": "In our tests on 17 crystals with gaps over 1.5 eV in r²SCAN, a main entry was typically 15% from the one measured with infrared light and at worst 3 times it, in NaNO₂, and small entries were far rougher."}, "notes": ["The response has local fields but no excitons, and keeps r²SCAN's own gap, which is about 2.8 eV on its k-mesh, though a mesh can miss the band edges.", "d is half of χ⁽²⁾, in Voigt's notation with x, y and z along a, b and c. Symmetry, and Kleinman's at low frequency, gives the entries that aren't listed, and all change sign in the inverted crystal.", "A powder's d is Kurtz and Perry's root mean square over orientations, which ignores phase matching. The largest d is a size, without its sign.", "The tests that give the known error had no compound of Bi.", "The values leave out spin–orbit coupling.", "The remaining notes are on the crystal's structure and ground state.", "r²SCAN puts Cu's and Ag's filled d levels too high, so such a compound's gap is typically 0.8 to 1.5 eV too narrow, and can close.", "With spin–orbit coupling a gap in r²SCAN is usually too narrow, so it needn't be nearer the real one than the gap without."], "structure": {"cell": {"a": 5.311, "c": 11.467}, "sites": [["Ag", "2a", 0, 0, 0], ["Bi", "2c", 0, 0.5, 0.25], ["W", "2b", 0, 0, 0.5], ["W", "2d", 0, 0.5, 0.75], ["O", "8g", 0.1457, 0.237, 0.4116], ["O", "8g", 0.1592, 0.7371, 0.8331]], "relaxed_in": "r²SCAN", "starting_structure": "a calculated one from the Open Quantum Materials Database"}, "values": {"powder_d_pm_per_V": 4.07, "largest_d_with_pump_and_harmonic_polarised_alike_pm_per_V": 5.56, "light_polarised_for_that_d": "at θ = 55° from z and φ = −13° from x", "d_pm_per_V": {"d31": -4.31, "d14": 2.15}, "refractive_indices_for_light_polarised": {"across c": 2.263, "along c": 2.186}, "miller_ratio_pm_per_V": 0.063}, "ground_state": {"method": "r²SCAN", "program": "dft", "energy_above_hull_meV_per_atom": 11, "magnetic_order": "none"}, "notes_on_the_results": {"notes": ["Miller's ratio is the powder's d over the cube of the mean linear susceptibility. The run bounds its own numerical error at 0.02 pm/V in an entry of d.", "The remaining notes are on the crystal's structure and ground state.", "The crystal lies 11 meV per atom above another structure of this formula, one from the Materials Project in space group C2/m."]}, "run_times": {"this_property": ["r²SCAN DFPT Raman tensors and χ⁽²⁾ with their ground state (12 atoms, 5×5×5 k-mesh, further k-points of its own for the field's response): 48 s on 16 vCPUs (Intel Xeon)."]}}